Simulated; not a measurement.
{"formula": "Ca2O(SO4)", "space_group": "C2/m", "property": "orbital make-up of the electronic states", "method": {"name": "r²SCAN, with Löwdin's projections of the states", "program": "our DFT code", "known_error": "In our tests on 61 crystals, our DFT code and VASP agreed within 0.05 eV on a centre and 1 point on a share nine times in ten, but another choice of orbitals often changes a share by 10 to 60% of itself, and typically moves a centre by 0.1 eV, or by 0.3 for an early metal's d and 0.7 for a metal's p."}, "notes": ["Our DFT code projects the states on free atoms' orbitals, made orthogonal by Löwdin's method, and our own script averages over energy, so counts and shares are approximate.", "A shell's centre is the mean energy of the middle 80% of its filled states, over all its element's atoms, and its marks are the means around their 10% and 90% points. Its count includes its share of the bonds, so a formally empty shell has one too.", "What a shell has below the lowest energy that is counted, as in the 2s bands of N, O and F, is left out, so its count can be short.", "Energies are from the valence-band top, and states are counted down to −12 eV. A shell may have gaps between its marks, so its centre is a mean and needn't be a level. Weight in a distant band can pull a mark far out, and the centre too.", "The shares of the highest filled and the lowest empty state are means over any states that are degenerate with them. Those within 0.3 eV can differ, since a flatter band nearby can outweigh that state.", "The empty d shell of Ca is projected on for the shares, and not for the counts.", "The d shell of Ca is wide enough to take in part of the neighbours' states, so its weight in the filled states can be too high.", "The remaining notes are on the crystal's structure and ground state.", "The gap in r²SCAN is typically 20 to 30% too narrow, by our tests."], "caution": "Some of these results are doubtful; see the notes after them.", "structure": {"cell": {"a": 12.158, "b": 5.533, "c": 6.926, "beta": 110.62}, "sites": [["Ca", "4i", 0.0076, 0, 0.7697], ["Ca", "4i", 0.3537, 0, 0.8845], ["S", "4i", 0.3147, 0, 0.3562], ["O", "4g", 0, 0.2495, 0], ["O", "4i", 0.1957, 0, 0.3654], ["O", "4i", 0.4019, 0, 0.5664], ["O", "8j", 0.1712, 0.2818, 0.7617]], "relaxed_in": "r²SCAN", "starting_structure": "a calculated one from the Open Quantum Materials Database"}, "values": {"filled_shells": {"S 3p": {"electrons_per_atom": 1.2, "centre_eV": -7.8, "lower_mark_eV": -8.1, "upper_mark_eV": -6.0}, "O 2p": {"electrons_per_atom": 5.1, "centre_eV": -3.72, "lower_mark_eV": -8.0, "upper_mark_eV": -1.0}}, "shares_within_0.3_eV_of_the_valence_band_top_percent": {"O 2p": 87, "Ca 3d": 12, "the rest": 2}, "shares_within_0.3_eV_of_the_conduction_band_bottom_percent": {"Ca 3d": 14, "O 2p": 4, "the rest": 81}, "shares_of_the_highest_filled_state_percent": {"O 2p": 88, "Ca 3d": 11, "the rest": 1}, "shares_of_the_lowest_empty_state_percent": {"Ca 3d": 9, "O 2p": 3, "the rest": 88}}, "ground_state": {"method": "r²SCAN", "program": "our DFT code", "energy_above_hull_meV_per_atom": 99, "magnetic_order": "none"}, "notes_on_the_results": {"notes": ["The rest of the states lies in shells that aren't named, such as most elements' outer s, or in no orbital, as between the atoms. At the conduction-band bottom it is so large that the named shells are a poor description. Most metals' empty p shells aren't projected on, so their neighbours' counts and shares take in part of that weight."]}, "run_times": {"this_property": ["Our DFT code, r²SCAN single point with density of states, 2 runs (16 atoms, 100 k-points, 1,089-point k-mesh for the density of states): 23 to 27 s each on 16 vCPUs (AMD EPYC).", "Of these, the runs added for the analysis of the shells (methods run: r²SCAN) used 7.2 vCPU-minutes.", "Of these, the runs added for the analysis of the band edges (methods run: r²SCAN) used 6.1 vCPU-minutes.", "A calculation may also rest on runs that weren't added for it."]}}